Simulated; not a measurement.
{"formula": "Cu2(SeO3)2·H2O", "space_group": "P2_1/c", "property": "band gap and magnetic moments under pressure", "method": {"name": "r²SCAN, from cells of slightly less and more volume with the shape and atoms relaxed, at 0 K", "program": "dft", "known_error": "In our tests of r²SCAN on nine mostly stiff crystals without moments, the gap's dE/d ln V was on average 1.0 eV from the measured one and its dE/dP 7 meV per GPa, though a soft crystal's error per GPa can be many times that, and those tests say nothing of a magnet's slopes."}, "notes": ["The remaining notes are on the crystal's structure and ground state.", "r²SCAN binds monovalent Cu in oxides too weakly against divalent Cu and the metal, by about 0.1 eV for each Cu atom in our test against measurement. So it makes Cu₂O unstable against CuO and Cu, though the real one is stable.", "r²SCAN can choose the wrong magnetic order, or give one to a crystal that really has none."], "caution": "Some of these results are doubtful; see the notes after them.", "values": {"gap_slope_with_pressure_meV_per_GPa": 21.9, "gap_slope_with_log_volume_eV": -0.89, "least_direct_gap_slope_with_log_volume_eV": -0.9, "log_moment_slope_with_log_volume": 0.01, "hydrostatic_bulk_modulus_GPa": 40.5}, "structure": {"cell": {"a": 8.442, "b": 7.461, "c": 10.501, "beta": 111.07}, "sites": [["Cu", "4e", 0.075, 0.1995, 0.0234], ["Cu", "4e", 0.3441, 0.2059, 0.3911], ["H", "4e", 0.1679, 0.5817, 0.105], ["H", "4e", 0.2733, 0.7547, 0.0787], ["Se", "4e", 0.0589, 0.5989, 0.7855], ["Se", "4e", 0.4858, 0.0612, 0.1686], ["O", "4e", 0.0299, 0.0193, 0.8788], ["O", "4e", 0.1214, 0.1248, 0.6729], ["O", "4e", 0.1284, 0.1, 0.3691], ["O", "4e", 0.1616, 0.6976, 0.0589], ["O", "4e", 0.3221, 0.1805, 0.0518], ["O", "4e", 0.3964, 0.0192, 0.2861], ["O", "4e", 0.4594, 0.648, 0.5953]], "relaxed_in": "r²SCAN", "starting_structure": "a measured one from the Crystallography Open Database"}, "ground_state": {"method": "r²SCAN", "program": "dft", "energy_above_hull_meV_per_atom": 1, "band_gap_eV": 1.1, "magnetic_order": "ferrimagnetic", "kind_of_order_is_decided_in_this_method": false}, "notes_on_the_results": {"notes": ["With 2% less and more volume (steps of 0.02 in ln V), and the shape and atoms relaxed, in the same magnetic order, the pressure changes by +0.84 and −0.78 GPa, which is a bulk modulus of 40.5 GPa. Each 1% of volume changes a by 0.18%, b by 0.29% and c by 0.31%, and the angles too.", "The r²SCAN gap changes by +19 meV when squeezed and by −17 meV when stretched, so dE/d ln V is −0.89 eV and dE/dP is 21.9 meV per GPa.", "The least direct gap changes by +18 meV when squeezed and by −18 meV when stretched, so its dE/d ln V is −0.90 eV and its dE/dP is 22.3 meV per GPa.", "The integral of the spin density's size, which is 0.16 μB per atom, changes by −0.02% when squeezed and by +0.02% when stretched, so d ln m/d ln V is 0.01. The net moment doesn't change.", "A slope of under 1 eV in the volume is within the method's error, so even its sign is unsure.", "The remaining notes are on the crystal's structure and ground state.", "The magnetic order is undecided, since the lowest states are too close to rank with confidence.", "The gap depends on the order: in r²SCAN and on the same k-points, another state, with opposed spins and no net moment, has a gap that is 0.18 eV wider.", "Without a U, the gap in r²SCAN of a compound with moments on an open d shell can be several times too narrow."]}, "run_times": {"this_property": ["r²SCAN relaxation in a fixed cell, 7 runs (52 atoms, 72 k-points, spin-polarised): from 3.5 min (3 steps) to 12 min (7 steps) on 16 vCPUs (Intel Xeon), summing to 46 min.", "r²SCAN single point with band energies, 3 runs (52 atoms, 72 k-points, spin-polarised): from 2.8 min (bands at 49 k-points) to 4.0 min (bands at 43 k-points) on 16 vCPUs (Intel Xeon), summing to 10 min.", "Together these used 15 vCPU-hours."]}}